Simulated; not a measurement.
{"formula": "Mg2HgS3", "space_group": "Fdd2", "property": "shifts of the vibrations at Γ with pressure", "method": {"name": "harmonic modes at Γ, from force constants by perturbation theory in r²SCAN, in cells with 2% less and more volume, with the shape and atoms relaxed", "program": "The DFT code, with our own scripts for the modes and their slopes", "known_error": "In our tests on 14 insulators without moments, half of 62 measured slopes, all under 10 cm⁻¹ per GPa, were met within 0.4, and nine in ten within 1.1."}, "notes": ["A Grüneisen parameter is −d ln ν/d ln V, and a slope is that times the frequency over the bulk modulus, both at zero pressure and 0 K.", "Under 50 cm⁻¹ neither a Grüneisen parameter nor a slope counts as a value, since a small error in the forces can change them much.", "In our tests, two codes' Grüneisen parameters differed by up to 0.15 for lines above 170 cm⁻¹, and mostly by up to 0.4 for those from 90 to 150, and none under 90 was compared. For a line near 90 cm⁻¹ that pressure softens fast, they were −5.9 and −4.4.", "Polar modes are taken at their transverse frequencies.", "The values leave out spin–orbit coupling.", "The remaining notes are on the crystal's structure and ground state.", "The gap in r²SCAN is typically 20 to 30% too narrow, by our tests."], "structure": {"cell": {"a": 8.116, "b": 24.353, "c": 11.504}, "sites": [["Mg", "8a", 0, 0, 0], ["Mg", "8a", 0, 0, 0.4986], ["Mg", "16b", 0.0015, 0.1657, 0.4978], ["Hg", "16b", 0.0004, 0.3312, 0.4989], ["S", "16b", 0, 0.2455, 0.3684], ["S", "16b", 0.0102, 0.0811, 0.875], ["S", "16b", 0.0092, 0.4173, 0.8775]], "relaxed_in": "r²SCAN", "starting_structure": "a calculated one from the Alexandria database"}, "values": {"highest_mode_slope_cm-1_per_GPa": 7.8, "highest_mode_gruneisen_parameter": 1.21, "least_gruneisen_parameter_of_modes_from_50_cm-1": -1.1, "modes": [{"frequency_cm-1": 29, "symmetry": "A1", "allowed_in": "Raman and infrared", "gruneisen_parameter": null, "slope_cm-1_per_GPa": null, "kinetic_energy_and_motion": "Hg 86%"}, {"frequency_cm-1": 31, "symmetry": "B1", "allowed_in": "Raman and infrared", "gruneisen_parameter": null, "slope_cm-1_per_GPa": null, "kinetic_energy_and_motion": "Hg 92%"}, {"frequency_cm-1": 33, "symmetry": "B2", "allowed_in": "Raman and infrared", "gruneisen_parameter": null, "slope_cm-1_per_GPa": null, "kinetic_energy_and_motion": "Hg 86%"}, {"frequency_cm-1": 35, "symmetry": "A2", "allowed_in": "Raman", "gruneisen_parameter": null, "slope_cm-1_per_GPa": null, "kinetic_energy_and_motion": "Hg 91%"}, {"frequency_cm-1": 43, "symmetry": "A2", "allowed_in": "Raman", "gruneisen_parameter": null, "slope_cm-1_per_GPa": null, "kinetic_energy_and_motion": "Hg 91%"}, {"frequency_cm-1": 44, "symmetry": "B1", "allowed_in": "Raman and infrared", "gruneisen_parameter": null, "slope_cm-1_per_GPa": null, "kinetic_energy_and_motion": "Hg 90%"}, {"frequency_cm-1": 44, "symmetry": "A1", "allowed_in": "Raman and infrared", "gruneisen_parameter": null, "slope_cm-1_per_GPa": null, "kinetic_energy_and_motion": "Hg 87%"}, {"frequency_cm-1": 45, "symmetry": "B2", "allowed_in": "Raman and infrared", "gruneisen_parameter": null, "slope_cm-1_per_GPa": null, "kinetic_energy_and_motion": "Hg 80%"}, {"frequency_cm-1": 55, "symmetry": "A2", "allowed_in": "Raman", "gruneisen_parameter": -0.4, "slope_cm-1_per_GPa": -0.4, "kinetic_energy_and_motion": "Hg 88%"}, {"frequency_cm-1": 60, "symmetry": "A1", "allowed_in": "Raman and infrared", "gruneisen_parameter": -0.5, "slope_cm-1_per_GPa": -0.6, "kinetic_energy_and_motion": "Hg 36%, S 36%, Mg 28%"}, {"frequency_cm-1": 69, "symmetry": "B1", "allowed_in": "Raman and infrared", "gruneisen_parameter": -1.1, "slope_cm-1_per_GPa": -1.3, "kinetic_energy_and_motion": "S 38%, Hg 31%, Mg 31%"}, {"frequency_cm-1": 72, "symmetry": "B2", "allowed_in": "Raman and infrared", "gruneisen_parameter": -0.9, "slope_cm-1_per_GPa": -1.1, "kinetic_energy_and_motion": "S 45%, Mg 35%, Hg 20%"}, {"frequency_cm-1": 78, "symmetry": "B2", "allowed_in": "Raman and infrared", "gruneisen_parameter": -0.9, "slope_cm-1_per_GPa": -1.2, "kinetic_energy_and_motion": "S 42%, Mg 34%, Hg 24%"}, {"frequency_cm-1": 96, "symmetry": "A1", "allowed_in": "Raman and infrared", "gruneisen_parameter": -0.9, "slope_cm-1_per_GPa": -1.5, "kinetic_energy_and_motion": "S 49%, Mg 44%"}, {"frequency_cm-1": 100, "symmetry": "A2", "allowed_in": "Raman", "gruneisen_parameter": -0.9, "slope_cm-1_per_GPa": -1.6, "kinetic_energy_and_motion": "S 51%, Mg 48%"}, {"frequency_cm-1": 100, "symmetry": "B1", "allowed_in": "Raman and infrared", "gruneisen_parameter": -0.9, "slope_cm-1_per_GPa": -1.5, "kinetic_energy_and_motion": "S 54%, Mg 46%"}, {"frequency_cm-1": 115, "symmetry": "A2", "allowed_in": "Raman", "gruneisen_parameter": -0.6, "slope_cm-1_per_GPa": -1.2, "kinetic_energy_and_motion": "S 50%, Mg 48%"}, {"frequency_cm-1": 119, "symmetry": "B1", "allowed_in": "Raman and infrared", "gruneisen_parameter": -0.9, "slope_cm-1_per_GPa": -1.8, "kinetic_energy_and_motion": "S 52%, Mg 47%"}, {"frequency_cm-1": 124, "symmetry": "B2", "allowed_in": "Raman and infrared", "gruneisen_parameter": -0.7, "slope_cm-1_per_GPa": -1.6, "kinetic_energy_and_motion": "S 51%, Mg 45%"}, {"frequency_cm-1": 136, "symmetry": "B1", "allowed_in": "Raman and infrared", "gruneisen_parameter": -0.8, "slope_cm-1_per_GPa": -1.8, "kinetic_energy_and_motion": "S 51%, Mg 46%"}, {"frequency_cm-1": 146, "symmetry": "A1", "allowed_in": "Raman and infrared", "gruneisen_parameter": -0.6, "slope_cm-1_per_GPa": -1.4, "kinetic_energy_and_motion": "S 50%, Mg 48%"}, {"frequency_cm-1": 147, "symmetry": "B2", "allowed_in": "Raman and infrared", "gruneisen_parameter": -0.4, "slope_cm-1_per_GPa": -1.0, "kinetic_energy_and_motion": "S 53%, Mg 44%"}, {"frequency_cm-1": 149, "symmetry": "A2", "allowed_in": "Raman", "gruneisen_parameter": 0.5, "slope_cm-1_per_GPa": 1.3, "kinetic_energy_and_motion": "S 53%, Mg 44%"}, {"frequency_cm-1": 159, "symmetry": "B1", "allowed_in": "Raman and infrared", "gruneisen_parameter": 0.7, "slope_cm-1_per_GPa": 1.9, "kinetic_energy_and_motion": "S 59%, Mg 39%"}, {"frequency_cm-1": 177, "symmetry": "B2", "allowed_in": "Raman and infrared", "gruneisen_parameter": 0.56, "slope_cm-1_per_GPa": 1.7, "kinetic_energy_and_motion": "S 55%, Mg 34%"}, {"frequency_cm-1": 181, "symmetry": "A1", "allowed_in": "Raman and infrared", "gruneisen_parameter": 1.06, "slope_cm-1_per_GPa": 3.3, "kinetic_energy_and_motion": "S 66%, Mg 21%; stretches Hg–S"}, {"frequency_cm-1": 192, "symmetry": "B1", "allowed_in": "Raman and infrared", "gruneisen_parameter": 0.83, "slope_cm-1_per_GPa": 2.7, "kinetic_energy_and_motion": "S 64%, Mg 26%; stretches Hg–S"}, {"frequency_cm-1": 201, "symmetry": "A2", "allowed_in": "Raman", "gruneisen_parameter": 0.7, "slope_cm-1_per_GPa": 2.4, "kinetic_energy_and_motion": "S 62%, Mg 29%"}, {"frequency_cm-1": 218, "symmetry": "A1", "allowed_in": "Raman and infrared", "gruneisen_parameter": 0.96, "slope_cm-1_per_GPa": 3.5, "kinetic_energy_and_motion": "S 66%, Mg 27%; stretches Hg–S"}, {"frequency_cm-1": 219, "symmetry": "B1", "allowed_in": "Raman and infrared", "gruneisen_parameter": 1.53, "slope_cm-1_per_GPa": 5.7, "kinetic_energy_and_motion": "S 83%; stretches Hg–S"}, {"frequency_cm-1": 226, "symmetry": "B2", "allowed_in": "Raman and infrared", "gruneisen_parameter": 1.01, "slope_cm-1_per_GPa": 3.8, "kinetic_energy_and_motion": "S 74%, Mg 20%; stretches Hg–S"}, {"frequency_cm-1": 232, "symmetry": "A2", "allowed_in": "Raman", "gruneisen_parameter": 1.13, "slope_cm-1_per_GPa": 4.4, "kinetic_energy_and_motion": "S 77%, Mg 15%; stretches Hg–S"}, {"frequency_cm-1": 236, "symmetry": "B2", "allowed_in": "Raman and infrared", "gruneisen_parameter": 0.92, "slope_cm-1_per_GPa": 3.6, "kinetic_energy_and_motion": "S 79%, Mg 16%; stretches Hg–S"}, {"frequency_cm-1": 240, "symmetry": "B1", "allowed_in": "Raman and infrared", "gruneisen_parameter": 1.18, "slope_cm-1_per_GPa": 4.8, "kinetic_energy_and_motion": "S 84%; stretches Hg–S"}, {"frequency_cm-1": 244, "symmetry": "A2", "allowed_in": "Raman", "gruneisen_parameter": 1.33, "slope_cm-1_per_GPa": 5.5, "kinetic_energy_and_motion": "S 90%; stretches Hg–S"}, {"frequency_cm-1": 245, "symmetry": "A1", "allowed_in": "Raman and infrared", "gruneisen_parameter": 1.14, "slope_cm-1_per_GPa": 4.7, "kinetic_energy_and_motion": "S 81%; stretches Hg–S"}, {"frequency_cm-1": 260, "symmetry": "B2", "allowed_in": "Raman and infrared", "gruneisen_parameter": 1.22, "slope_cm-1_per_GPa": 5.4, "kinetic_energy_and_motion": "S 90%; stretches Hg–S"}, {"frequency_cm-1": 262, "symmetry": "A1", "allowed_in": "Raman and infrared", "gruneisen_parameter": 1.22, "slope_cm-1_per_GPa": 5.4, "kinetic_energy_and_motion": "S 94%; stretches Hg–S"}, {"frequency_cm-1": 268, "symmetry": "A2", "allowed_in": "Raman", "gruneisen_parameter": 1.29, "slope_cm-1_per_GPa": 5.8, "kinetic_energy_and_motion": "S 100%; stretches Hg–S"}, {"frequency_cm-1": 270, "symmetry": "B1", "allowed_in": "Raman and infrared", "gruneisen_parameter": 1.08, "slope_cm-1_per_GPa": 4.9, "kinetic_energy_and_motion": "S 85%; stretches Hg–S"}, {"frequency_cm-1": 271, "symmetry": "A1", "allowed_in": "Raman and infrared", "gruneisen_parameter": 1.3, "slope_cm-1_per_GPa": 6.0, "kinetic_energy_and_motion": "S 97%"}, {"frequency_cm-1": 276, "symmetry": "A1", "allowed_in": "Raman and infrared", "gruneisen_parameter": 1.05, "slope_cm-1_per_GPa": 4.9, "kinetic_energy_and_motion": "S 84%, Mg 16%"}, {"frequency_cm-1": 277, "symmetry": "A2", "allowed_in": "Raman", "gruneisen_parameter": 1.04, "slope_cm-1_per_GPa": 4.9, "kinetic_energy_and_motion": "S 85%"}, {"frequency_cm-1": 278, "symmetry": "B2", "allowed_in": "Raman and infrared", "gruneisen_parameter": 1.08, "slope_cm-1_per_GPa": 5.1, "kinetic_energy_and_motion": "S 87%"}, {"frequency_cm-1": 286, "symmetry": "A2", "allowed_in": "Raman", "gruneisen_parameter": 1.24, "slope_cm-1_per_GPa": 6.0, "kinetic_energy_and_motion": "S 99%"}, {"frequency_cm-1": 309, "symmetry": "B2", "allowed_in": "Raman and infrared", "gruneisen_parameter": 1.57, "slope_cm-1_per_GPa": 8.2, "kinetic_energy_and_motion": "Mg 77%, S 23%; stretches Mg–S"}, {"frequency_cm-1": 309, "symmetry": "B1", "allowed_in": "Raman and infrared", "gruneisen_parameter": 1.62, "slope_cm-1_per_GPa": 8.5, "kinetic_energy_and_motion": "Mg 74%, S 26%; stretches Mg–S"}, {"frequency_cm-1": 318, "symmetry": "B2", "allowed_in": "Raman and infrared", "gruneisen_parameter": 1.74, "slope_cm-1_per_GPa": 9.4, "kinetic_energy_and_motion": "Mg 67%, S 33%; stretches Mg–S"}, {"frequency_cm-1": 320, "symmetry": "A1", "allowed_in": "Raman and infrared", "gruneisen_parameter": 1.56, "slope_cm-1_per_GPa": 8.5, "kinetic_energy_and_motion": "Mg 63%, S 37%; stretches Mg–S"}, {"frequency_cm-1": 324, "symmetry": "A2", "allowed_in": "Raman", "gruneisen_parameter": 1.72, "slope_cm-1_per_GPa": 9.5, "kinetic_energy_and_motion": "Mg 64%, S 35%; stretches Mg–S"}, {"frequency_cm-1": 327, "symmetry": "A1", "allowed_in": "Raman and infrared", "gruneisen_parameter": 1.77, "slope_cm-1_per_GPa": 9.8, "kinetic_energy_and_motion": "Mg 56%, S 44%; stretches Mg–S"}, {"frequency_cm-1": 327, "symmetry": "A2", "allowed_in": "Raman", "gruneisen_parameter": 1.7, "slope_cm-1_per_GPa": 9.4, "kinetic_energy_and_motion": "Mg 64%, S 36%; stretches Mg–S"}, {"frequency_cm-1": 329, "symmetry": "B2", "allowed_in": "Raman and infrared", "gruneisen_parameter": 1.72, "slope_cm-1_per_GPa": 9.6, "kinetic_energy_and_motion": "Mg 67%, S 33%; stretches Mg–S"}, {"frequency_cm-1": 332, "symmetry": "B1", "allowed_in": "Raman and infrared", "gruneisen_parameter": 1.66, "slope_cm-1_per_GPa": 9.3, "kinetic_energy_and_motion": "Mg 67%, S 33%; stretches Mg–S"}, {"frequency_cm-1": 337, "symmetry": "B1", "allowed_in": "Raman and infrared", "gruneisen_parameter": 1.97, "slope_cm-1_per_GPa": 11.2, "kinetic_energy_and_motion": "Mg 52%, S 48%; stretches Mg–S"}, {"frequency_cm-1": 338, "symmetry": "A1", "allowed_in": "Raman and infrared", "gruneisen_parameter": 1.83, "slope_cm-1_per_GPa": 10.5, "kinetic_energy_and_motion": "Mg 52%, S 48%; stretches Mg–S"}, {"frequency_cm-1": 339, "symmetry": "B2", "allowed_in": "Raman and infrared", "gruneisen_parameter": 1.81, "slope_cm-1_per_GPa": 10.4, "kinetic_energy_and_motion": "Mg 56%, S 44%; stretches Mg–S"}, {"frequency_cm-1": 341, "symmetry": "A2", "allowed_in": "Raman", "gruneisen_parameter": 1.82, "slope_cm-1_per_GPa": 10.5, "kinetic_energy_and_motion": "Mg 53%, S 47%; stretches Mg–S"}, {"frequency_cm-1": 341, "symmetry": "B1", "allowed_in": "Raman and infrared", "gruneisen_parameter": 1.92, "slope_cm-1_per_GPa": 11.1, "kinetic_energy_and_motion": "Mg 54%, S 46%; stretches Mg–S"}, {"frequency_cm-1": 342, "symmetry": "B1", "allowed_in": "Raman and infrared", "gruneisen_parameter": 1.85, "slope_cm-1_per_GPa": 10.7, "kinetic_energy_and_motion": "Mg 56%, S 44%; stretches Mg–S"}, {"frequency_cm-1": 343, "symmetry": "B2", "allowed_in": "Raman and infrared", "gruneisen_parameter": 1.87, "slope_cm-1_per_GPa": 10.8, "kinetic_energy_and_motion": "Mg 55%, S 45%; stretches Mg–S"}, {"frequency_cm-1": 345, "symmetry": "B2", "allowed_in": "Raman and infrared", "gruneisen_parameter": 1.83, "slope_cm-1_per_GPa": 10.6, "kinetic_energy_and_motion": "Mg 52%, S 48%; stretches Mg–S"}, {"frequency_cm-1": 346, "symmetry": "A1", "allowed_in": "Raman and infrared", "gruneisen_parameter": 1.88, "slope_cm-1_per_GPa": 11.0, "kinetic_energy_and_motion": "Mg 50%, S 50%; stretches Mg–S"}, {"frequency_cm-1": 347, "symmetry": "A2", "allowed_in": "Raman", "gruneisen_parameter": 1.82, "slope_cm-1_per_GPa": 10.7, "kinetic_energy_and_motion": "Mg 53%, S 47%; stretches Mg–S"}, {"frequency_cm-1": 349, "symmetry": "B1", "allowed_in": "Raman and infrared", "gruneisen_parameter": 1.83, "slope_cm-1_per_GPa": 10.8, "kinetic_energy_and_motion": "Mg 52%, S 48%; stretches Mg–S"}, {"frequency_cm-1": 351, "symmetry": "A1", "allowed_in": "Raman and infrared", "gruneisen_parameter": 1.81, "slope_cm-1_per_GPa": 10.7, "kinetic_energy_and_motion": "S 50%, Mg 50%; stretches Mg–S"}, {"frequency_cm-1": 351, "symmetry": "B2", "allowed_in": "Raman and infrared", "gruneisen_parameter": 1.87, "slope_cm-1_per_GPa": 11.1, "kinetic_energy_and_motion": "Mg 52%, S 48%; stretches Mg–S"}, {"frequency_cm-1": 371, "symmetry": "A2", "allowed_in": "Raman", "gruneisen_parameter": 1.36, "slope_cm-1_per_GPa": 8.5, "kinetic_energy_and_motion": "Mg 54%, S 45%; stretches Mg–S"}, {"frequency_cm-1": 379, "symmetry": "B1", "allowed_in": "Raman and infrared", "gruneisen_parameter": 1.21, "slope_cm-1_per_GPa": 7.8, "kinetic_energy_and_motion": "Mg 58%, S 42%; stretches Mg–S"}], "bulk_modulus_GPa": 59, "percent_change_of_axes_for_1_percent_of_volume": {"a": 0.34, "b": 0.34, "c": 0.31}}, "ground_state": {"method": "r²SCAN", "program": "dft", "energy_above_hull_meV_per_atom": 34, "magnetic_order": "none"}, "notes_on_the_results": {"notes": ["A separate calculation of its harmonic spectrum, by frozen waves, found no imaginary mode at its own wavevectors."]}, "run_times": {"this_property": ["r²SCAN relaxation in a fixed cell, 6 runs (24 atoms, 96 k-points): from 27 s (1 step) to 65 s (5 steps) on 16 vCPUs (AMD EPYC), summing to 4.5 min.", "r²SCAN DFPT Γ-point phonons with their ground state, 3 runs (24 atoms, 32 k-points): 1.8 to 2.0 min each on 16 vCPUs (Intel Xeon), summing to 5.6 min.", "Together these used 2.7 vCPU-hours."]}}